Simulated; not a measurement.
{"formula": "ZnGa2S4", "space_group": "I-4", "property": "point defect", "of": {"defect": "interstitial H"}, "method": {"name": "HSE06 supercell at one k-point, with the atoms held where r²SCAN left them after a search in PBEsol, and corrected for its size", "program": "VASP 6.6.1, with our DFT code for the band gap and the permittivities, and pydefect 0.10.1 for the correction", "known_error": "Hydrogen's levels were 0.09 eV from measured ones on average in eight semiconductors, though in wide gaps it came out deep where a shallow state is also seen."}, "notes": ["Charges from +1 to −3 were calculated, in a supercell of 56 atoms whose images lie 10.6 Å apart. There, at one mean-value k-point, away from Γ, VASP relaxed 14 defect structures with PBEsol, and then, with r²SCAN, the best at each charge that the defect held. A relaxation stops, often at its first step in the second functional, once it is predicted to gain under 4 meV more in the first or 8 meV in the second, and that gain is counted. One that runs out of steps may have up to 50 meV left. The size correction (after Kumagai and Oba) uses a static permittivity of 8.4 to 8.9 by axis.", "Only its likeliest places were calculated, so a lower one may have been missed. Only the nearest neighbours are listed, so longer bonds may be left out.", "The remaining notes are on the crystal's structure and ground state.", "The gap in r²SCAN is typically 20 to 30% too narrow, by our tests."], "caution": "Some of these results are doubtful; see the notes after them.", "structure": {"cell": {"a": 5.311, "c": 10.399}, "sites": [["Zn", "2a", 0, 0, 0], ["Ga", "2b", 0, 0, 0.5], ["Ga", "2c", 0, 0.5, 0.25], ["S", "8g", 0.241, 0.2503, 0.6301]], "relaxed_in": "r²SCAN", "starting_structure": "a calculated one from the Materials Project"}, "values": {"host_band_gap_eV": 3.54, "stable_charges": [1, -1], "transition_levels": [{"charges": "+1/-1", "above_valence_band_eV": 2.65, "below_conduction_band_eV": 0.89}]}, "ground_state": {"method": "r²SCAN", "program": "our DFT code", "energy_above_hull_meV_per_atom": 0, "magnetic_order": "none"}, "notes_on_the_results": {"notes": ["VASP then ran HSE06 on four of the defect's structures and on the perfect cell, with the atoms held. Those are the states that were stable in r²SCAN or might become so, and the hybrid hasn't tested any other charge. The valence-band top is the perfect cell's highest level, moved by r²SCAN's step from its k-point to the true top, and the gap of 3.5 eV is HSE06's by our DFT code.", "As the Fermi level rises through the gap, the defect's charge goes from +1 to −1. (+1/−1) lies 2.65 eV above the valence-band top and 0.89 eV below the conduction-band bottom. It takes more than one electron at once (negative U), and there the charge 0 lies 0.85 eV higher by a hydrogen-like estimate.", "Counting from the valence-band top, the study from r²SCAN's energies, in the same gap, has (+1/−1) at 2.55 eV.", "At a charge of +1, it has 1 S at 1.38 Å. At a charge of −1, it has 2 Ga at 1.72 to 1.82 Å.", "HSE06 often makes so wide a gap too narrow, by a few tenths of an eV or, in the widest, by over 2 eV, so levels may lie further from one edge or both than is given, and one just inside the true gap may be missed."]}, "run_times": {"this_property": ["Our DFT code, r²SCAN single point (7 atoms, 75 k-points): 6 s on 4 vCPUs (AMD EPYC).", "Our DFT code, HSE06 single point with band energies (7 atoms, 75 k-points, bands at 3 k-points): 35 s on 16 vCPUs (AMD EPYC).", "Our DFT code, r²SCAN single point with band energies (7 atoms, 128 k-points, bands at 4 k-points): 7 s on 4 vCPUs (AMD EPYC).", "Our DFT code, r²SCAN DFPT Γ-point phonons, permittivity and Born charges with their ground state (7 atoms, 5×5×5 k-mesh, further k-points of its own for the field's response): 15 s on 16 vCPUs (AMD EPYC).", "pydefect, finite-size charge corrections, 25 runs: 2 to 4 s each on 4 vCPUs, summing to 74 s.", "Its runs, timed or not, include those on the perfect crystal, and the semilocal search for the defect's structures."]}}